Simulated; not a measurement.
{"formula": "Ba4YNb3O12", "space_group": "Im-3m", "property": "magnetic moments under pressure", "method": {"name": "r²SCAN, from cells of slightly less and more volume with the shape and atoms relaxed, at 0 K", "program": "dft", "known_error": "In our tests of r²SCAN on three strongly magnetic metals, the net moment's fall with pressure was within 12% of the measured one in two of them, but three times too small in YFe₂, and in 29 crystals whose d ln m/d ln V was 1 or more, another meta-GGA found no magnetic order in half, and typically differed by a factor of two in the rest."}, "notes": ["The remaining notes are on the crystal's structure and ground state.", "Without a U, r²SCAN can turn an insulating oxide or halide with moments into a metal.", "r²SCAN can give a metal moments that are too large, or that the real one lacks, and can choose the wrong order."], "caution": "Some of these results are doubtful; see the notes after them.", "structure": {"cell": {"a": 8.339}, "sites": [["Ba", "8c", 0.25, 0.25, 0.25], ["Y", "2a", 0, 0, 0], ["Nb", "6b", 0, 0.5, 0.5], ["O", "12d", 0.25, 0, 0.5], ["O", "12e", 0.2639, 0, 0]], "relaxed_in": "r²SCAN", "starting_structure": "a calculated one from the Alexandria database"}, "values": {"log_moment_slope_with_log_volume": null, "hydrostatic_bulk_modulus_GPa": 153}, "ground_state": {"method": "r²SCAN", "program": "dft", "energy_above_hull_meV_per_atom": 29, "magnetic_order": "ferromagnetic", "kind_of_order_is_decided_in_this_method": false}, "notes_on_the_results": {"notes": ["With 2% less and more volume (steps of 0.02 in ln V), and the shape and atoms relaxed, in the same magnetic order, the pressure changes by +3.11 and −3.02 GPa, which is a bulk modulus of 153 GPa.", "The integral of the spin density's size, which is 0.09 μB per atom, changes by −47.53% when squeezed and by +10.67% when stretched. Those make no single slope, as where the spin state changes. The squeezed side alone gives a d ln m/d ln V of 23.76 and the stretched side 5.34, and neither counts as a result.", "Its elastic constants didn't settle whether the structure is mechanically stable, and these results are for it with its symmetry kept.", "The remaining notes are on the crystal's structure and ground state.", "The magnetic order is undecided, since the lowest states are too close to rank with confidence.", "The ground state's Fermi level lies about 0.8 eV above a gap of about 2.8 eV, with 2 electrons between them for every 20 atoms."]}, "run_times": {"this_property": ["r²SCAN relaxation in a fixed cell, 4 runs (20 atoms, 7×7×7 k-mesh, spin-polarised, 3 steps): 13 to 23 s each on 16 vCPUs (AMD EPYC), summing to 76 s."]}}